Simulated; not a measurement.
{"formula": "NaSeBr4", "space_group": "P-1", "property": "orbital make-up of the electronic states", "method": {"name": "r²SCAN+rVV10, with Löwdin's projections of the states", "program": "our DFT code", "known_error": "In our tests on 61 crystals, our DFT code and VASP agreed within 0.05 eV on a centre and 1 point on a share nine times in ten, but another choice of orbitals often changes a share by 10 to 60% of itself, and typically moves a centre by 0.1 eV, or by 0.3 for an early metal's d and 0.7 for a metal's p."}, "notes": ["Our DFT code projects the states on free atoms' orbitals, made orthogonal by Löwdin's method, and our own script averages over energy, so counts and shares are approximate.", "A shell's centre is the mean energy of the middle 80% of its filled states, over all its element's atoms, and its marks are the means around their 10% and 90% points. Its count includes its share of the bonds, so a formally empty shell has one too.", "Energies are from the valence-band top, and states are counted down to −17 eV. A shell may have gaps between its marks, so its centre is a mean and needn't be a level. Weight in a distant band can pull a mark far out, and the centre too.", "The shares of the highest filled and the lowest empty state are means over any states that are degenerate with them. Those within 0.3 eV can differ, since a flatter band nearby can outweigh that state.", "The rest of the states lies in shells that aren't named, such as most elements' outer s, or in no orbital, as between the atoms. Most metals' empty p shells aren't projected on, so their neighbours' counts and shares take in part of that weight.", "These states are calculated without spin–orbit coupling, which would split Br 4p and Se 4p.", "The remaining notes are on the crystal's structure and ground state.", "r²SCAN+rVV10 can choose the wrong magnetic order, or give one to a crystal that really has none."], "caution": "The crystal's structure or ground state is in some doubt; see the notes after the results.", "values": {"filled_shells": {"Se 4p": {"electrons_per_atom": 3.5, "centre_eV": null, "lower_mark_eV": null, "upper_mark_eV": -0.9}, "Br 4p": {"electrons_per_atom": 5.3, "centre_eV": -2.2, "lower_mark_eV": -4.6, "upper_mark_eV": -1.2}}, "shares_within_0.3_eV_of_the_valence_band_top_percent": {"Br 4p": 51, "Se 4p": 47, "the rest": 2}, "shares_within_0.3_eV_of_the_conduction_band_bottom_percent": {"Se 4p": 54, "Br 4p": 44, "the rest": 2}, "shares_of_the_highest_filled_state_percent": {"Br 4p": 53, "Se 4p": 45, "the rest": 2}, "shares_of_the_lowest_empty_state_percent": {"Se 4p": 58, "Br 4p": 40, "the rest": 2}}, "structure": {"cell": {"a": 4.25, "b": 6.315, "c": 6.958, "alpha": 101.34, "beta": 91.28, "gamma": 101.2}, "sites": [["Na", "1a", 0, 0, 0], ["Se", "1f", 0.5, 0, 0.5], ["Br", "2i", 0.1716, 0.2568, 0.3959], ["Br", "2i", 0.4238, 0.7521, 0.1523]], "relaxed_in": "r²SCAN+rVV10", "starting_structure": "a calculated one from the Alexandria database"}, "ground_state": {"method": "r²SCAN+rVV10", "program": "our DFT code", "energy_above_hull_meV_per_atom": 58, "magnetic_order": "antiferromagnetic"}, "notes_on_the_results": {"notes": ["Part of Se 4p lies far down, among the s bands, which pull its lower mark down to −9.0 eV, and can pull its centre too, which comes out at −4.38 eV, so neither is given as a value.", "The remaining notes are on the crystal's structure and ground state.", "In r²SCAN+rVV10, a gap as narrow as this crystal's is often half the real one, or less."]}, "run_times": {"this_property": ["Our DFT code, r²SCAN+rVV10 single point with density of states (12 atoms, 5×5×5 k-mesh, 648-point k-mesh for the density of states, spin-polarised): 95 s on 16 vCPUs (Intel Xeon)."]}}